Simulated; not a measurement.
{"formula": "Ca2MgIr3Ge4", "space_group": "P-4m2", "property": "Mössbauer parameters", "of": {"nucleus": "193Ir"}, "method": {"name": "r²SCAN", "program": "our DFT code", "known_error": "These runs use's own PAW data, which differ from the ground state's."}, "notes": ["Spin–orbit coupling is left out, which can move the gradients at and beside Ir. In our tests it moved some heavy elements' by next to nothing, and Bi's in Bi₂Se₃ by over half."], "values": {"sites": {"Ir1": {"isomer_shift_mm_per_s": -0.1, "quadrupole_splitting_mm_per_s": -0.57, "Vzz_1e21_V_per_m2": -3.67, "asymmetry": 0, "Vzz_axis": "along c"}, "Ir2": {"isomer_shift_mm_per_s": 0.93, "quadrupole_splitting_mm_per_s": -1.51, "Vzz_1e21_V_per_m2": -9.42, "asymmetry": 0.49, "Vzz_axis": "along c (towards a neighbouring Ge)"}}, "mean_isomer_shift_mm_per_s": 0.58}, "structure": {"cell": {"a": 4.199, "c": 10.564}, "sites": [["Ca", "2g", 0, 0.5, 0.2587], ["Mg", "1a", 0, 0, 0], ["Ir", "1b", 0.5, 0.5, 0], ["Ir", "2g", 0, 0.5, 0.6239], ["Ge", "1c", 0.5, 0.5, 0.5], ["Ge", "1d", 0, 0, 0.5], ["Ge", "2g", 0, 0.5, 0.8554]], "relaxed_in": "r²SCAN", "starting_structure": "a calculated one from the Alexandria database"}, "ground_state": {"method": "r²SCAN", "program": "our DFT code", "energy_above_hull_meV_per_atom": 94, "magnetic_order": "none"}, "repeats": [{"of": "a Mössbauer calculation", "report": ["Mössbauer parameters of ¹⁹³Ir, by VASP in r²SCAN, for the crystal at rest and without moments. Every atom is held where it was in our DFT code's calculation of the quadrupole splitting.", "Ir1: quadrupole splitting −0.56 mm/s, from Vzz = −3.63 along c and η = 0.", "Ir2: quadrupole splitting −1.84 mm/s, from Vzz = −11.4 along c (towards a neighbouring Ge) and η = 0.54.", "Vzz is in 10²¹ V/m², and the splitting is for Q = +751 mb.", "Spin–orbit coupling is left out, which can move the gradients at and beside Ir.", "By ABINIT in r²SCAN, with every atom held where it was in our DFT code's calculation, the isomer shift of ¹⁹³Ir is −0.18 mm/s at Ir1 and +0.91 mm/s at Ir2, with a mean of +0.55. ABINIT freezes the core electrons, so it has a straight-line calibration of its own, which misses 7 measured sites by 0.18 mm/s on average.", "ABINIT's shift is for our DFT code's structure, and comes from a line of its own, fitted to nearly the same measured crystals. The number of sites follows from the structure, which the repeat holds, so it isn't checked.", "In our repeats of about 150 crystals, VASP's gradients of over 10²¹ V/m² at Os to Hg differed in size from those of our DFT code by a median 19%, and were the larger four times in five."]}], "notes_on_the_results": {"notes": ["The parameters are for atoms at rest. Velocities are for the γ ray of 73 keV. The splitting has the sign of eQVzz, for the ground level's tabulated quadrupole moment Q of +751 mb (Stone, IAEA, INDC(NDS)-0833, 2021). A site's number counts its element's sites in the structure's order.", "By Löwdin's projections in our DFT code, Ir1's d orbitals hold 8.20 electrons, and dxy + dx²−y² − (dxz + dyz)/2 − dz² is +0.03, with z along the axis of Vzz; Ir2's d orbitals hold 8.16 electrons, and dxy + dx²−y² − (dxz + dyz)/2 − dz² is −0.01, with z along the axis of Vzz. These counts move charge from anions to cations, so they compare only between sites with like neighbours, and to about 0.03 electron. A positive imbalance makes Vzz more positive, but uneven p orbitals, which aren't counted, often outweigh it.", "The isomer shift is against Ir metal, from the density at the nucleus by a straight line that is fitted to the measured shifts of 7 sites. So few sites make the known error itself unsure, and five of them are complex ions, which we calculated in salts of our own choice."]}, "run_times": {"this_property": ["Our DFT code, r²SCAN single point with electric field gradients (10 atoms, 2,250 k-points): 2.9 min on 4 vCPUs (Intel Xeon).", "Our DFT code, r²SCAN single point with electric field gradients on a coarser k-mesh as a check (10 atoms, 968 k-points): 95 s on 4 vCPUs (Intel Xeon).", "Our DFT code, r²SCAN single point (10 atoms, 486 k-points): 30 s on 4 vCPUs (AMD EPYC).", "Together these used 20 vCPU-minutes."]}}